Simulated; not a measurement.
{"material": "amorphous W₅₁Y₂₀P₁₇Al₁₂", "nominal_atomic_percent": {"Al": 12.0, "P": 17.0, "W": 51.0, "Y": 20.0}, "how_its_cells_were_made": "The learned potential PET-MAD-S 1.6 cooled 6 melts of about 100 atoms (starting temperature 2900 to 3300 K) at 32 to 36 K/ps, with its pressure corrected to DFT's, to 45% of their starting temperature, and then to 300 K in a few ps. VASP, in r²SCAN at one k-point, without spin, then relaxed each glass's atoms and volume at 0 K. So fast a quench leaves more disorder than a real glass has, and the composition may really crystallise or unmix.", "caution": "Some of these results are doubtful; see the notes after them.", "cell": "Number 4 of 6. One cell's values scatter about the glass's.", "atoms_in_the_cell": {"Al": 12, "P": 17, "W": 52, "Y": 21}, "structure": {"method": "A learned potential's quench, relaxed in r²SCAN by VASP.", "cubic_cell_side_angstrom": 12.524, "positions_angstrom": {"Al": [[2.34, 1.97, 1.06], [5.51, 6.41, 3.29], [10.17, 1.88, 5.59], [2.07, 9.93, 2.07], [11.28, 6.79, 1.81], [5.47, 10.25, 8.6], [7.48, 4.57, 2.61], [7.88, 10.92, 4.89], [10.03, 10.51, 9.04], [1.41, 8.53, 4.24], [1.36, 11.05, 6.93], [0.46, 11.93, 1.27]], "P": [[10.66, 4.14, 5.76], [8.89, 6.47, 12.43], [4.5, 6.4, 12.34], [10.65, 1.45, 7.95], [1.95, 5.59, 6.76], [3.96, 4.3, 9.52], [12.47, 7.5, 7.74], [11.43, 4.38, 2.05], [10.89, 9.37, 11.06], [2.26, 4.41, 3.32], [11.8, 4.23, 10.02], [1.17, 7.52, 11.48], [8.54, 6.67, 9.09], [5.34, 7.55, 8.39], [10.78, 1.06, 12.39], [3.11, 10.61, 9.13], [5.04, 10.07, 12.42]], "W": [[7.85, 0.95, 5.02], [4.81, 1.04, 1.51], [2.88, 3.63, 5.66], [5.42, 1.89, 6.2], [11.79, 9.24, 2.86], [9.45, 12.03, 6.92], [10.33, 11.5, 1.44], [4.3, 5.45, 7.46], [4.78, 10.85, 2.3], [6.32, 2.38, 3.46], [6.07, 3.39, 8.22], [8.99, 10.72, 11.58], [7.98, 3.72, 5.69], [8.4, 0.49, 12.51], [5.14, 12.51, 4.39], [9.83, 8.67, 0.62], [9.08, 9.86, 2.91], [7.94, 1.53, 7.71], [9.8, 7.62, 3.93], [6.63, 11.95, 6.94], [11.78, 11.61, 11.31], [9.68, 0.68, 10.03], [5.44, 7.4, 5.8], [5.34, 10.08, 5.52], [7.78, 7.24, 1.93], [5.49, 4.45, 5.11], [0.4, 11.42, 4.06], [7.61, 11.73, 9.59], [2.0, 0.39, 8.77], [5.41, 8.1, 1.25], [7.64, 6.39, 4.81], [5.39, 0.69, 9.07], [3.89, 11.92, 7.08], [9.8, 5.13, 3.71], [7.32, 2.06, 10.44], [6.86, 2.4, 0.68], [2.9, 10.73, 4.72], [12.19, 0.29, 6.14], [7.34, 10.19, 1.02], [12.06, 12.17, 8.73], [12.52, 9.19, 0.36], [2.65, 12.5, 2.77], [6.01, 12.28, 11.96], [6.99, 5.82, 7.36], [3.48, 2.32, 8.03], [3.7, 2.3, 3.62], [3.98, 8.56, 3.58], [7.26, 12.4, 2.46], [6.78, 8.78, 3.76], [3.23, 6.24, 4.72], [10.26, 12.09, 4.13], [2.32, 0.88, 5.63]], "Y": [[0.31, 3.06, 7.34], [1.52, 5.7, 9.48], [4.21, 2.31, 11.22], [9.48, 2.13, 2.55], [2.82, 11.72, 11.88], [0.6, 9.42, 9.52], [7.28, 8.45, 10.91], [6.53, 5.14, 10.74], [4.6, 4.3, 1.56], [0.41, 2.24, 3.65], [2.11, 6.85, 1.52], [0.13, 5.83, 4.58], [9.71, 3.64, 12.12], [7.88, 8.97, 7.16], [9.33, 3.89, 8.66], [10.93, 6.76, 10.59], [10.08, 6.52, 6.85], [2.84, 8.41, 7.02], [11.41, 9.61, 6.09], [0.48, 1.96, 10.96], [3.79, 8.33, 10.62]]}}, "density": {"method": "The volume that VASP's r²SCAN gave after the learned potential's quench.", "known_error": "Against 31 measured amorphous metals it was 3% high on average, and its root-mean-square error in a change was 9%.", "g_per_cm3": 10.4}, "resistivity": {"method": "Calculated by the Kubo–Greenwood formula, in r²SCAN without spin, by our plane-wave PAW DFT code, at 500 eV on a shifted 3×3×3 mesh. The formula's delta function is broadened to a half-width of 0.1 eV at 1/e of its height. The conductivity is averaged over the axes. The structure is VASP's relaxed one, with no thermal motion, so the temperature enters only by the Fermi function. Spin–orbit coupling, localisation beyond the cell, and a real sample's impurities, voids and surfaces are left out.", "known_error": "It narrowly missed our bar on 93 measured amorphous metals with under 40% of Mn, Fe and Co. It was about 10% low on average, and the root-mean-square error of the logarithm was 26% (32% among films), against 53% for one constant. By a split made afterwards, the 71 that are based on transition metals give 21% against 28%, with 83% of clearly different pairs in the right order, where our bar is 85%. All ten that measure over 300 µΩ cm came out at 0.4 to 0.7 of that. Only one of the 93 held nitrogen, and none was a boride or phosphide of an early transition metal.", "at_300_k_microohm_cm": 234.0, "at_other_broadenings_microohm_cm": {"0.05 eV": 242.0, "0.2 eV": 231.0, "0.4 eV": 225.0}, "notes_on_the_results": {"cautions": ["The ten checked alloys that were calculated at over 200 µΩ cm came out at 0.5 to 1.4 of their measured values, and mostly too low."]}}, "density_of_states": {"method": "Our sums over the same levels, in r²SCAN without spin, by our plane-wave PAW DFT code, each broadened by exp(−x²/s²) with s = 0.15 eV, and counting both spins.", "known_error": "It wasn't checked against measurements. A measured Sommerfeld coefficient is larger than the bare one, by the electrons' coupling to vibrations and spins.", "at_the_fermi_level_per_ev_and_atom": 0.6}, "notes_on_the_results": {"caution": ["Some or all of this alloy's cells have partly unmixed, into domains about as wide as a cell. So the values can depend on the cell's size, and needn't be a uniform glass's."]}, "run_times": ["r²SCAN ground state and Kubo–Greenwood sums in our DFT code (102 atoms): 286 s on 16 vCPUs (AMD EPYC)."]}